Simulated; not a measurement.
{"formula": "CeMo2O8", "space_group": "P-3m1", "property": "Bader charges", "method": {"name": "r²SCAN+rVV10, with Bader's analysis of the density", "program": "our DFT code", "known_error": "In our tests on over 100 crystals, our DFT code's and VASP's mean charges of an element differed by 0.01 e in the median, and by about 0.3 e at most, in perchlorates, where our DFT code's match a calculation with all the electrons."}, "notes": ["Sites are numbered by element in the order of the structure's list, and are given only where an element's atoms differ by 0.05 e or more.", "A Bader charge is not an oxidation state: in a salt it's usually smaller, and in an alloy it also counts how the atoms share the space.", "Our own script averages the atoms' charges, and gives any maximum of the density on a bond between two like atoms of a non-metal or metalloid to those atoms.", "The remaining notes are on the crystal's structure and ground state.", "The gap in r²SCAN+rVV10 is typically 20 to 30% too narrow, by our tests."], "caution": "The crystal's structure or ground state is in some doubt; see the notes after the results.", "values": {"mean_charges_e": {"Ce": 2.55, "Mo": 2.74, "O": -1.0}, "charges_of_unlike_sites_e": {"O1": -0.89, "O2": -1.04}, "mean_basin_volumes_Å3": {"Ce": 16.2, "Mo": 10.8, "O": 15.9}}, "structure": {"cell": {"a": 6.279, "c": 4.84}, "sites": [["Ce", "1a", 0, 0, 0], ["Mo", "2d", "1/3", "2/3", 0.3449], ["O", "2d", "1/3", "2/3", 0.6972], ["O", "6i", 0.1754, 0.8246, 0.2415]], "relaxed_in": "r²SCAN+rVV10", "starting_structure": "a calculated one from the Alexandria database"}, "ground_state": {"method": "r²SCAN+rVV10", "program": "our DFT code", "energy_above_hull_meV_per_atom": 52, "magnetic_order": "none"}, "notes_on_the_results": {"notes": ["The remaining notes are on the crystal's structure and ground state.", "The crystal's relaxation moved far from the starting structure."]}, "run_times": {"this_property": ["Our DFT code, r²SCAN+rVV10 single point with Bader charges (11 atoms, 252 k-points): 26 s on 4 vCPUs (Intel Xeon)."]}}